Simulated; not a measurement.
{"formula": "GdPdSi", "space_group": "Pmmn", "property": "electric field gradients and quadrupole couplings", "method": {"name": "r²SCAN", "program": "our DFT code", "known_error": "In our tests on 74 crystals, none a known magnet or with a U, 83 quadrupole couplings lay typically 10% from the measured ones, but small ones can be far off, and in four salts with nearly degenerate d orbitals Fe's Mössbauer splittings were mostly 1.6 to 3 times too large."}, "notes": ["The gradients are for atoms at rest. Vzz is the tensor's principal value of largest size. A coupling is the size of eQVzz/h, for the isotope's tabulated quadrupole moment Q (Stone, IAEA, INDC(NDS)-0833, 2021). A site's number counts its element's sites in the structure's order.", "Spin–orbit coupling is left out, which can move the gradients at and beside Gd. In our tests it moved some heavy elements' by next to nothing, and Bi's in Bi₂Se₃ by over half.", "The gradient at Gd1, Gd2 and Gd3 is less sure than the known error says: in our tests on three metals, Gd's was 0.4 to 1.6 times the measured one.", "The gradients are those of the magnetic state, whose order, uneven filling of the orbitals or slight distortion can give a site a gradient or an asymmetry that the structure's symmetry forbids. Where it makes a site's atoms differ, the largest is given. An NQR line leaves out the hyperfine field of that order, which would split it.", "The remaining notes are on the crystal's structure and ground state.", "r²SCAN can choose the wrong magnetic order in a metal."], "caution": "Some of these results are doubtful; see the notes after them.", "structure": {"origin_choice": 2, "cell": {"a": 4.348, "b": 14.148, "c": 7.464}, "sites": [["Gd", "2a", 0.25, 0.25, 0.1991], ["Gd", "2b", 0.25, 0.75, 0.2077], ["Gd", "4e", 0.25, 0.0025, 0.2904], ["Pd", "4e", 0.25, 0.1416, 0.5764], ["Pd", "4e", 0.25, 0.5945, 0.9185], ["Si", "4e", 0.25, 0.1032, 0.9078], ["Si", "4e", 0.25, 0.6588, 0.5901]], "relaxed_in": "r²SCAN", "starting_structure": "a calculated one from the Open Quantum Materials Database"}, "values": {"sites": {"Gd1": {"Vzz_1e21_V_per_m2": 2.58, "asymmetry": 0.55, "Vzz_axis": "along a", "isotope": "155Gd", "quadrupole_coupling_size_MHz": 79.3, "highest_NQR_line_MHz": 41.6}, "Gd2": {"Vzz_1e21_V_per_m2": 4.81, "asymmetry": 0.96, "Vzz_axis": "along c", "isotope": "155Gd", "quadrupole_coupling_size_MHz": 148, "highest_NQR_line_MHz": 84.5}, "Gd3": {"Vzz_1e21_V_per_m2": 5.63, "asymmetry": 0.15, "Vzz_axis": "at 56° to its shortest bond (to Pd)", "isotope": "155Gd", "quadrupole_coupling_size_MHz": 173, "highest_NQR_line_MHz": 86.8}, "Pd1": {"Vzz_1e21_V_per_m2": 17.7, "asymmetry": 0.13, "isotope": "105Pd", "quadrupole_coupling_size_MHz": 283, "highest_NQR_line_MHz": 84.7}, "Pd2": {"Vzz_1e21_V_per_m2": 6.54, "asymmetry": 0.49, "isotope": "105Pd", "quadrupole_coupling_size_MHz": 104, "highest_NQR_line_MHz": 30.0}, "Si1": {"Vzz_1e21_V_per_m2": 2.19, "asymmetry": 0.24}, "Si2": {"Vzz_1e21_V_per_m2": 3.15, "asymmetry": 0.28}}}, "ground_state": {"method": "r²SCAN", "program": "our DFT code", "energy_above_hull_meV_per_atom": 0, "magnetic_order": "antiferromagnetic", "kind_of_order_is_decided_in_this_method": false}, "notes_on_the_results": {"notes": ["The gradient at Pd1 and Pd2 is what is left of large parts that cancel. In our repeats of gradients over 0.3 × 10²¹ V/m² that passed our other checks, our DFT code's and VASP's sizes differed by over a quarter at 3 of 36 sites of Pd and 12 of 55 of Pt.", "At Pd1, Pd2, Si1 and Si2, a coarser mesh of k-points may change the gradient by up to a quarter, or by 0.04 × 10²¹ V/m² where it is small.", "Where the asymmetry is near 1, Vzz's sign and axis say little.", "The remaining notes are on the crystal's structure and ground state.", "The magnetic order is undecided, since the lowest states are too close to rank with confidence."]}, "run_times": {"this_property": ["Our DFT code, r²SCAN single point with electric field gradients, 2 runs (24 atoms, spin-polarised): 4.8 min (210 k-points) and 8.2 min (448 k-points) on 16 vCPUs (AMD EPYC)."]}}